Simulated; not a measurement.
{"formula": "Sc3Cu2Zn3", "space_group": "P-62m", "property": "orbital make-up of the electronic states", "method": {"name": "r²SCAN, with Löwdin's projections of the states", "program": "our DFT code", "known_error": "In our tests on 61 crystals, our DFT code and VASP agreed within 0.05 eV on a centre and 1 point on a share nine times in ten, but another choice of orbitals often changes a share by 10 to 60% of itself, and typically moves a centre by 0.1 eV, or by 0.3 for an early metal's d and 0.7 for a metal's p."}, "notes": ["Our DFT code projects the states on free atoms' orbitals, made orthogonal by Löwdin's method, and our own script averages over energy, so counts and shares are approximate.", "A shell's centre is the mean energy of the middle 80% of its filled states, over all its element's atoms, and its marks are the means around their 10% and 90% points. Its count includes its share of the bonds, so a formally empty shell has one too.", "In our tests against measurement (in arXiv:1505.05245 and arXiv:2007.11150), r²SCAN put the d states of Zn and Cd 1.6 to 3.2 eV too high.", "Energies are from the Fermi level, and states are counted down to −12 eV, or −17 for Sc 3d and Zn 3d. A shell may have gaps between its marks, so its centre is a mean and needn't be a level. Weight in a distant band can pull a mark far out, and the centre too.", "Densities of states are of both spins, and are converged to about 5%, except beside narrow peaks and in dips. Those at the Fermi level are averaged over about 0.1 eV, so beside a steep edge they take in its tail.", "The rest of the states lies in shells that aren't named, such as most elements' outer s, or in no orbital, as between the atoms. Most metals' empty p shells aren't projected on, so their neighbours' counts and shares take in part of that weight.", "The d shell of Sc is wide enough to take in part of the neighbours' states, so its weight in the filled states and at the Fermi level can be too high."], "values": {"filled_shells": {"Sc 3d": {"electrons_per_atom": 2.1, "centre_eV": -1.78, "lower_mark_eV": -4.8, "upper_mark_eV": -0.2}, "Cu 3d": {"electrons_per_atom": 9.7, "centre_eV": -3.64, "lower_mark_eV": -4.1, "upper_mark_eV": -3.1}, "Zn 3d": {"electrons_per_atom": 10.0, "centre_eV": -7.27, "lower_mark_eV": -7.5, "upper_mark_eV": -7.0}}, "states_at_the_fermi_level_per_eV_per_atom": 0.7, "mean_states_per_eV_per_atom_in_ranges_from_the_fermi_level": {"−1.5 to 0 eV": 0.55, "−0.3 to 0 eV": 0.81, "0 to 0.3 eV": 0.76, "0 to 1.5 eV": 0.67}, "shares_at_the_fermi_level_percent": {"Sc 3d": 62, "Cu 3d": 3, "the rest": 34}, "states_at_the_fermi_level_per_eV_per_atom_of_its_element": {"Sc 3d": 1.15, "Cu 3d": 0.09, "Zn 3d": 0.009}}, "structure": {"cell": {"a": 6.692, "c": 3.537}, "sites": [["Sc", "3f", 0.4028, 0, 0], ["Cu", "2d", "1/3", "2/3", 0.5], ["Zn", "3g", 0.767, 0, 0.5]], "relaxed_in": "r²SCAN", "starting_structure": "a calculated one from the Alexandria database"}, "ground_state": {"method": "r²SCAN", "program": "our DFT code", "energy_above_hull_meV_per_atom": 67, "magnetic_order": "none"}, "notes_on_the_results": {"notes": ["Within 1.5 eV of the Fermi level the density of states, per eV and atom and averaged over about 0.1 eV, is highest (0.88) at the upper end of that range. Within 1.5 eV of the Fermi level it is lowest (0.30) at −1.20 eV."]}, "run_times": {"this_property": ["Our DFT code, r²SCAN single point with density of states (8 atoms, 360 k-points, 2,736-point k-mesh for the density of states): 82 s on 4 vCPUs (AMD EPYC)."]}}